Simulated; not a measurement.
{"formula": "RhV3Te8", "space_group": "C2/m", "property": "orbital make-up of the electronic states", "method": {"name": "r²SCAN+rVV10, with Löwdin's projections of the states", "program": "our DFT code", "known_error": "In our tests on 61 crystals, our DFT code and VASP agreed within 0.05 eV on a centre and 1 point on a share nine times in ten, but another choice of orbitals often changes a share by 10 to 60% of itself, and typically moves a centre by 0.1 eV, or by 0.3 for an early metal's d and 0.7 for a metal's p."}, "notes": ["Our DFT code projects the states on free atoms' orbitals, made orthogonal by Löwdin's method, and our own script averages over energy, so counts and shares are approximate.", "A shell's centre is the mean energy of the middle 80% of its filled states, over all its element's atoms, and its marks are the means around their 10% and 90% points. Its count includes its share of the bonds, so a formally empty shell has one too.", "Energies are from the Fermi level, and states are counted down to −12 eV, or −17 for V 3d, Te 5s and Te 5p. A shell may have gaps between its marks, so its centre is a mean and needn't be a level. Weight in a distant band can pull a mark far out, and the centre too.", "Densities of states are of both spins, and are converged to about 5%, except beside narrow peaks and in dips. Those at the Fermi level are averaged over about 0.1 eV, so beside a steep edge they take in its tail.", "The rest of the states lies in shells that aren't named, such as most elements' outer s, or in no orbital, as between the atoms. Most metals' empty p shells aren't projected on, so their neighbours' counts and shares take in part of that weight.", "These states are calculated without spin–orbit coupling, which would split Te 5p.", "The remaining notes are on the crystal's structure and ground state.", "r²SCAN+rVV10 can give a metal moments that are too large, or that the real one lacks, and can choose the wrong order."], "caution": "The crystal's structure or ground state is in some doubt; see the notes after the results.", "structure": {"cell": {"a": 12.388, "b": 7.436, "c": 14.075, "beta": 106.42}, "sites": [["Rh", "4i", 0.2249, 0, 0.252], ["V", "4i", 0.262, 0, 0.7498], ["V", "8j", 0.0149, 0.2211, 0.2517], ["Te", "4i", 0.1216, 0, 0.3938], ["Te", "4i", 0.1248, 0, 0.8771], ["Te", "4i", 0.3808, 0, 0.1511], ["Te", "4i", 0.3811, 0, 0.6246], ["Te", "8j", 0.1254, 0.2511, 0.1191], ["Te", "8j", 0.1336, 0.2604, 0.6366]], "relaxed_in": "r²SCAN+rVV10", "starting_structure": "a calculated one from the Alexandria database"}, "values": {"filled_shells": {"Rh 4d": {"electrons_per_atom": 8.3, "centre_eV": -2.95, "lower_mark_eV": -4.8, "upper_mark_eV": -1.1}, "V 3d": {"electrons_per_atom": 3.9, "centre_eV": -1.7, "lower_mark_eV": -4.4, "upper_mark_eV": -0.4}, "Te 5s": {"electrons_per_atom": 1.9, "centre_eV": -11.23, "lower_mark_eV": -12.3, "upper_mark_eV": -7.7}, "Te 5p": {"electrons_per_atom": 4.2, "centre_eV": -2.87, "lower_mark_eV": -5.0, "upper_mark_eV": -0.9}}, "states_at_the_fermi_level_per_eV_per_atom": 0.37, "mean_states_per_eV_per_atom_in_ranges_from_the_fermi_level": {"−1.5 to 0 eV": 0.83, "−0.3 to 0 eV": 0.49, "0 to 0.3 eV": 0.29, "0 to 1.5 eV": 0.55}, "shares_at_the_fermi_level_percent": {"V 3d": 48, "Te 5p": 44, "Rh 4d": 4, "Te 5s": 1, "the rest": 2}, "states_at_the_fermi_level_per_eV_per_atom_of_its_element": {"Rh 4d": 0.18, "V 3d": 0.71, "Te 5s": 0.006, "Te 5p": 0.24}}, "ground_state": {"method": "r²SCAN+rVV10", "program": "our DFT code", "energy_above_hull_meV_per_atom": 88, "magnetic_order": "antiferromagnetic"}, "notes_on_the_results": {"notes": ["Within 1.5 eV of the Fermi level the density of states, per eV and atom and averaged over about 0.1 eV, is highest (1.25) at the lower end of that range. Within 1.5 eV of the Fermi level it is lowest (0.26) at +0.20 eV.", "The remaining notes are on the crystal's structure and ground state.", "The crystal's relaxation began in space group R-3m with 12 atoms in the primitive cell, and didn't keep that symmetry.", "Against the structure on which the magnetic orders were first compared, the lowest one's relaxation strains the crystal by up to 2.6% and shifts atoms by up to 0.34 Å."]}, "run_times": {"this_property": ["Our DFT code, r²SCAN+rVV10 single point with density of states (48 atoms, 75 k-points, 486-point k-mesh for the density of states, spin-polarised): 18 min on 16 vCPUs (AMD EPYC)."]}}